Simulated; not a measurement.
{"property": "binding energies and charge levels of a defect pair", "host": "silicon", "formula": "Si", "space_group": "Fd-3m", "defect": "a vacancy of Si next to an interstitial Li", "symbol": "v_Si–Li_i", "method": "The defects' values and the gaps are calculated by DFT, and not measured. The main ones are the hybrid HSE06's, with r²SCAN's beside them where those were obtained. The program is the DFT code, a plane-wave PAW code, at 420 eV, with one mean-value k-point in each supercell. In every functional the cell is held at r²SCAN's lattice, and the host's sites and the distances between them are r²SCAN's. At each charge r²SCAN relaxed many starts in the small cell (sites, bonds made or broken, spins and random moves), and the best of those in the main cell. HSE06 then relaxed the best few at the charges that might be stable, with further starts where a carrier might settle on one atom. In the main cell the lowest states' energies add r²SCAN's change from that k-point to a 2×2×2 mesh. Charged cells have Kumagai and Oba's correction (Phys. Rev. B 89, 195205), by our own code, with the static permittivity. Band edges are the perfect crystal's in the same functional, a hybrid's from a coarse mesh plus r²SCAN's change to a fine one, and they aren't shifted to the measured gap. As a check of the size, r²SCAN's lowest structures were relaxed again in the large cell. There is no spin–orbit coupling, dispersion term or vibrational energy. Each run's spin is collinear and fixed. Open shells with no net spin were tried only on dangling bonds in a covalent crystal, or where some moments had turned over by themselves. Holes on separate anions were mostly tried only with parallel spins, so their net spin is undecided.", "known_error": "Against 60 measured levels of pairs, most of them in Si and none a deep one in an oxide, this method's HSE06 missed by 0.09 eV on average and by at most 0.42, so close levels or spins may be in the wrong order, and 14 of the 60 came out metastable or at or beyond a band's edge. Against 18 measured binding energies HSE06 missed by 0.21 eV on average and by at most 0.74, nearly always binding too strongly. Other functionals' values weren't checked against measurements. Levels in wide-gap oxides and nitrides are probably less sure, since they move with the share of exact exchange. The large cell moved about 95% of r²SCAN's levels and bindings by 0.09 eV or less, though it tends to move a layered host's further. Searching 61 defects again, with three times the random moves, found a lower state in HSE06 for 5 of them, by 0.2 to 0.5 eV, and at 7 of 183 stable charges.", "definitions": "The two parts are nearest neighbours of their kinds of site, and an interstitial lies beside its partner or on an atom beside it. A binding energy is the separate parts' energy less the pair's, so it's positive where they attract. At a fixed charge the parts share it in the cheapest way that their counted states allow, which may leave a hole (h⁺) or an electron (e⁻) to the crystal. At a given Fermi level each has its own stable charge, and electrons come and go at that level. A neutral defect is the lowest of its neutral state and its charged ones with their carriers given to the crystal, at the band's edge or self-trapped. Each charge has the lowest sites, shape and spin that were found for it, so a level may join states on unlike sites. Levels are thermodynamic. Stable charges, structures and unlabelled values are HSE06's. A level at or just beyond an edge is of a localised state, and may lie inside the real gap, above all where HSE06's is too narrow. Another functional's values are for the same charges, from its own valence band, and may lie outside its own gap. They're left out where no such state was obtained in it, or its lowest isn't counted. A state isn't counted if a carrier has over 30% of its weight spread on the far half of the atoms, so shallow, hydrogen-like levels are missing, and such a donor or acceptor shows as charged across the gap. Nor is one in which the host breaks down at an extreme charge, by joining its anions with more holes than the parts bring or by further atoms leaving their sites, though most that have a milder charge's shape do count, as do most pairs with v_O at +2. Such states weren't searched in full. A state's energy is its cell's less the perfect cell's, with its electrons exchanged at the valence band's top and no reservoir for its atoms. Its nearest atoms are in Å from its middle. An atom's moment is the spin in its share of the cell, which can be a neighbour's dangling bond's. A small v is a vacancy.", "notes_with_values_in_HSE06_unless_they_name_another_method": ["Some of these results are doubtful; see the notes after them."], "band_gap_eV": {"HSE06": 1.14, "r2SCAN": 0.77}, "binding_energies": {"at_fixed_charge": [{"reaction": "v_Si(0) + Li_i(+1) → v_Si–Li_i(+1)", "binding_eV": {"HSE06": 0.5, "r2SCAN": 0.61, "r2SCAN_in_the_large_cell": 0.62}}, {"reaction": "v_Si(-1) + Li_i(+1) → v_Si–Li_i(0)", "binding_eV": {"HSE06": 1.05, "r2SCAN": 1.07, "r2SCAN_in_the_large_cell": 1.07}}, {"reaction": "v_Si(-2) + Li_i(+1) → v_Si–Li_i(-1)", "binding_eV": {"HSE06": 1.33, "r2SCAN": 1.36, "r2SCAN_in_the_large_cell": 1.33}}, {"reaction": "v_Si(-2) + Li_i(+1) + e⁻ → v_Si–Li_i(-2)", "binding_eV": {"HSE06": 1.51}}], "by_fermi_level_in_HSE06": [{"fermi_level": "the valence band's top", "reaction": "v_Si(+2) + Li_i(+1) + 2 e⁻ → v_Si–Li_i(+1)", "binding_eV": {"HSE06": 0.26}}, {"fermi_level": "mid-gap", "reaction": "v_Si(0) + Li_i(+1) + e⁻ → v_Si–Li_i(0)", "binding_eV": {"HSE06": 0.91}}, {"fermi_level": "the conduction band's bottom", "reaction": "v_Si(-2) + Li_i(+1) + e⁻ → v_Si–Li_i(-2)", "binding_eV": {"HSE06": 1.51}}], "between_neutral_defects_in_HSE06": {"binding_eV": {"HSE06": 1.49}, "with_their_carriers_in_the_crystal": ["Li_i(+1)"]}}, "stable_charges_in_HSE06": [1, 0, -1, -2], "charge_transition_levels": [{"transition": "(+1/0)", "above_valence_band_eV": {"HSE06": 0.15, "r2SCAN": 0.0, "r2SCAN_in_the_large_cell": 0.03}, "below_conduction_band_in_HSE06_eV": 0.99}, {"transition": "(0/-1)", "above_valence_band_eV": {"HSE06": 0.71, "r2SCAN": 0.5, "r2SCAN_in_the_large_cell": 0.49}, "below_conduction_band_in_HSE06_eV": 0.43}, {"transition": "(-1/-2)", "above_valence_band_eV": {"HSE06": 0.96, "r2SCAN": 0.77, "r2SCAN_in_the_large_cell": 0.78}, "below_conduction_band_in_HSE06_eV": 0.18}], "parts_alone": {"v_Si": {"stable_charges_in_HSE06": [2, 1, 0, -1, -2], "charge_transition_levels": [{"transition": "(+2/+1)", "above_valence_band_eV": {"HSE06": 0.09, "r2SCAN": -0.12, "r2SCAN_in_the_large_cell": -0.12}, "below_conduction_band_in_HSE06_eV": 1.05}, {"transition": "(+1/0)", "above_valence_band_eV": {"HSE06": 0.15, "r2SCAN": 0.06, "r2SCAN_in_the_large_cell": 0.08}, "below_conduction_band_in_HSE06_eV": 1.0}, {"transition": "(0/-1)", "above_valence_band_eV": {"HSE06": 0.71, "r2SCAN": 0.46, "r2SCAN_in_the_large_cell": 0.48}, "below_conduction_band_in_HSE06_eV": 0.43}, {"transition": "(-1/-2)", "above_valence_band_eV": {"HSE06": 0.99, "r2SCAN": 0.79, "r2SCAN_in_the_large_cell": 0.75}, "below_conduction_band_in_HSE06_eV": 0.16}]}, "Li_i": {"stable_charges_in_HSE06": [1], "charge_transition_levels": []}}, "states": [{"method": "HSE06, with r²SCAN's change to the finer mesh in its energy", "charge": 3, "stable_for_fermi_levels_eV": null, "net_spin_μB": 0, "structure": "One Li lies between the sites, with 9 Si at 2.55 to 2.95 Å. A 4-fold site of Si is empty, 2.02 Å from the Li.", "energy_eV": {"HSE06": 435.154}, "of_which_Kumagai_Oba_correction_eV": 0.707}, {"method": "HSE06, with r²SCAN's change to the finer mesh in its energy", "charge": 2, "stable_for_fermi_levels_eV": null, "net_spin_μB": 1, "structure": "One Li lies between the sites, with 9 Si at 2.57 to 3.07 Å. A 4-fold site of Si is empty, 1.90 Å from the Li. Its largest moments, in μB, are 0.48 on Si.", "energy_eV": {"HSE06": 434.895}, "of_which_Kumagai_Oba_correction_eV": 0.287}, {"method": "HSE06, with r²SCAN's change to the finer mesh in its energy", "charge": 1, "stable_for_fermi_levels_eV": [0.0, 0.15], "net_spin_μB": 2, "structure": "One Li lies 0.66 Å from a 4-fold site of Si, with 4 Si at 2.48 to 2.93 Å. Its largest moments, in μB, are 0.43 on Si, 0.36 on Si, 0.36 on Si, 0.34 on Li and -0.20 on Si.", "energy_eV": {"HSE06": 434.745}, "of_which_Kumagai_Oba_correction_eV": 0.058, "nearest_atoms": ["Li 0.00 0.00 0.00", "Si 1.96 1.11 1.06", "Si -1.06 1.10 -1.96", "Si -1.11 -1.93 1.11", "Si 1.71 -1.65 -1.72"], "next_state_found": {"method": "HSE06, with r²SCAN's change to the finer mesh in its energy", "higher_by_eV": {"HSE06": 0.07}, "net_spin_μB": 0, "structure": "One Li lies 0.38 Å from a 4-fold site of Si, with 4 Si at 2.50 to 2.73 Å. Its largest moments, in μB, are 0.46 on Si, -0.34 on Si, -0.33 on Si and 0.23 on Si. With opposed moments it may be a broken-symmetry stand-in, in which case the true spin state and the gaps to other spins may differ."}}, {"method": "HSE06, with r²SCAN's change to the finer mesh in its energy", "charge": 0, "stable_for_fermi_levels_eV": [0.15, 0.71], "net_spin_μB": 3, "structure": "One Li lies on a 4-fold site of Si, with 4 Si at 2.50 to 2.51 Å. Its largest moments, in μB, are 0.45 on Si, 0.44 on Li, 0.34 on Si, 0.34 on Si and 0.34 on Si.", "energy_eV": {"HSE06": 434.899}, "of_which_Kumagai_Oba_correction_eV": 0, "nearest_atoms": ["Li 0.00 0.00 0.00", "Si -1.44 -1.45 1.45", "Si 1.51 1.51 1.32", "Si 1.51 -1.33 -1.51", "Si -1.32 1.51 -1.51"], "next_state_found": {"method": "HSE06, with r²SCAN's change to the finer mesh in its energy", "higher_by_eV": {"HSE06": 0.05}, "net_spin_μB": 1, "structure": "One Li lies on a 4-fold site of Si, with 4 Si at 2.49 to 2.52 Å. Its largest moments, in μB, are -0.47 on Si, 0.32 on Si, 0.32 on Si, 0.31 on Si and 0.10 on Li. With opposed moments it may be a broken-symmetry stand-in, in which case the true spin state and the gaps to other spins may differ."}}, {"method": "HSE06, with r²SCAN's change to the finer mesh in its energy", "charge": -1, "stable_for_fermi_levels_eV": [0.71, 0.96], "net_spin_μB": 2, "structure": "One Li lies on a 4-fold site of Si, with 4 Si at 2.34 to 2.48 Å. Its largest moments, in μB, are 0.34 on Si, 0.33 on Si, 0.32 on Si and 0.28 on Li.", "energy_eV": {"HSE06": 435.61}, "of_which_Kumagai_Oba_correction_eV": 0.139, "nearest_atoms": ["Li 0.00 0.00 0.00", "Si -1.35 -1.35 1.35", "Si -1.36 1.46 -1.47", "Si 1.46 -1.36 -1.47", "Si 1.46 1.47 1.36"], "next_state_found": {"method": "HSE06, with r²SCAN's change to the finer mesh in its energy", "higher_by_eV": {"HSE06": 0.09}, "net_spin_μB": 0, "structure": "One Li lies 0.78 Å from a 4-fold site of Si, with 4 Si at 2.33 to 2.75 Å."}}, {"method": "HSE06, with r²SCAN's change to the finer mesh in its energy", "charge": -2, "stable_for_fermi_levels_eV": [0.96, 1.14], "net_spin_μB": 1, "structure": "One Li lies on a 4-fold site of Si, with 4 Si at 2.35 to 2.50 Å. Its largest moments, in μB, are 0.43 on Si and 0.14 on Li.", "energy_eV": {"HSE06": 436.572}, "of_which_Kumagai_Oba_correction_eV": 0.476, "nearest_atoms": ["Li 0.00 0.00 0.00", "Si 1.35 1.37 -1.35", "Si 1.36 -1.33 1.39", "Si -1.39 -1.32 -1.36", "Si -1.45 1.44 1.44"]}, {"method": "HSE06, with r²SCAN's change to the finer mesh in its energy", "charge": -3, "stable_for_fermi_levels_eV": null, "net_spin_μB": 0, "structure": "One Li lies on a 4-fold site of Si, with 4 Si at 2.33 to 2.35 Å.", "energy_eV": {"HSE06": 437.85}, "of_which_Kumagai_Oba_correction_eV": 1.011}], "search": {"charges_tried": [-5, -4, -3, -2, -1, 0, 1, 2, 3, 4, 5], "r2SCAN_relaxations_in_the_small_cell": 568, "r2SCAN_relaxations_in_the_main_cell": 55, "HSE06_relaxations": 22}, "host_crystal": {"lattice": "relaxed in r²SCAN", "primitive_cell_Å": ["0.0000 2.7221 -2.7221", "-2.7221 -2.7221 0.0000", "0.0000 2.7221 2.7221"], "atoms_Å": ["Si -2.0415 0.6805 -2.0416", "Si -0.6805 2.0416 2.0416"], "static_permittivity_in_r2SCAN_xx_yy_zz": [11.7, 11.7, 11.7], "supercells": {"small": {"atoms": 64, "nearest_image_Å": 10.9}, "main": {"atoms": 216, "nearest_image_Å": 16.3, "matrix": [[-3, -6, -3], [-3, 0, 3], [-3, 0, -3]], "k_point": [0.23, -0.23, -0.25]}, "large": {"atoms": 512, "nearest_image_Å": 21.8}}}, "notes_on_the_results": {"notes_with_values_in_HSE06_unless_they_name_another_method": ["v_Si–Li_i(+1) has another spin within 0.1 eV, so its spin is undecided.", "v_Si–Li_i(0) is simply that atom on the vacancy's site.", "v_Si–Li_i(0) has another spin within 0.1 eV, so its spin is undecided.", "v_Si–Li_i(-1) is simply that atom on the vacancy's site.", "v_Si–Li_i(-1) has another spin within 0.1 eV, so its spin is undecided.", "v_Si–Li_i(-2) is simply that atom on the vacancy's site.", "v_Si(0) has another spin within 0.1 eV, so its spin is undecided.", "v_Si(-1) has another spin within 0.1 eV, so its spin is undecided.", "v_Si(-2) has more of the host's atoms off their sites than at 0, so its further carriers may be held by the rearranged host as much as by the defect."]}, "run_times": ["search of many r²SCAN relaxations, four at a time, in the small cell, 16 runs (63 to 65 atoms): 321 to 1,151 s each on 16 vCPUs (AMD EPYC).", "r²SCAN relaxation, in the main cell, 56 runs: 70 to 1,190 s each on 8 vCPUs (AMD EPYC).", "HSE06 band edges, in the primitive cell (2 atoms): 7 s on 32 vCPUs (AMD EPYC).", "r²SCAN band edges, in the primitive cell, 2 runs (2 atoms): 6 to 14 s each on 32 vCPUs (AMD EPYC).", "HSE06 relaxation, in the main cell, 23 runs: 7 to 35 s each on one H100.", "r²SCAN single point, in the main cell on 2×2×2 k-points, 34 runs: 87 to 592 s each on 16 vCPUs (AMD EPYC).", "r²SCAN single point, in the main cell, 14 runs: 62 to 194 s each on 8 vCPUs (AMD EPYC).", "r²SCAN relaxation, in the large cell: 113 s on 32 vCPUs (AMD EPYC).", "r²SCAN relaxation, in the large cell, 6 runs: 10 to 21 s each on one H100."]}